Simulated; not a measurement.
{"formula": "Ba2ZnSi2O7", "space_group": "C2/c", "property": "point defect", "of": {"defect": "Zn vacancy"}, "method": {"name": "DD-RSH-CAM supercell at one k-point, with the atoms held where r²SCAN left them after a search in PBEsol, and corrected for its size", "program": "VASP 6.6.1, with our DFT code for the band gap and the permittivities, and pydefect 0.10.1 for the correction"}, "notes": ["Charges from +2 to −2 were calculated, in a supercell of 72 atoms whose images lie 9.6 Å apart. There, at one mean-value k-point, away from Γ, VASP relaxed 39 defect structures with PBEsol, and then, with r²SCAN, the best at each charge that the defect held. A relaxation stops, often at its first step in the second functional, once it is predicted to gain under 4 meV more in the first or 8 meV in the second, and that gain is counted. One that runs out of steps may have up to 50 meV left. The size correction (after Kumagai and Oba) uses a static permittivity of 7.6 to 9.8 by axis.", "At a charge of 0 or above, the vacancy's holes can bond the anions around it in many ways. So further starting structures brought those anions together, or moved one towards the empty site. The most promising new structures, if any, were also relaxed in r²SCAN, and count where it finds them clearly lower. A still lower one isn't ruled out.", "In our tests on nine oxides of Zn, Cd or main-group metals, DD-RSH-CAM's gap was always wider than the measured one, by 0.7 eV on average. So this gap may be too wide, and levels may lie nearer one edge or both than is given.", "The remaining notes are on the crystal's structure and ground state.", "The gap in r²SCAN is typically 20 to 30% too narrow, by our tests."], "caution": "Some of these results are doubtful; see the notes after them.", "values": {"host_band_gap_eV": 8.08, "stable_charges": null, "transition_levels": [{"charges": "+2/0", "above_valence_band_eV": null, "below_conduction_band_eV": null}, {"charges": "0/-1", "above_valence_band_eV": null, "below_conduction_band_eV": null}, {"charges": "-1/-2", "above_valence_band_eV": 3.4, "below_conduction_band_eV": 4.68}]}, "structure": {"cell": {"a": 8.44, "b": 10.74, "c": 8.448, "beta": 111.07}, "sites": [["Ba", "8f", 0.2263, 0.0424, 0.4738], ["Zn", "4e", 0, 0.7416, 0.25], ["Si", "8f", 0.1141, 0.2816, 0.1371], ["O", "4e", 0, 0.3333, 0.25], ["O", "8f", 0.0286, 0.3525, 0.9555], ["O", "8f", 0.1093, 0.1323, 0.1322], ["O", "8f", 0.199, 0.1573, 0.7649]], "relaxed_in": "r²SCAN", "starting_structure": "a measured one from the Crystallography Open Database"}, "ground_state": {"method": "r²SCAN", "program": "our DFT code", "energy_above_hull_meV_per_atom": 0, "magnetic_order": "none"}, "notes_on_the_results": {"notes": ["VASP then ran DD-RSH-CAM on six of the defect's structures and on the perfect cell, with the atoms held. Those are the states that were stable in r²SCAN or might become so, and the hybrid hasn't tested any other charge. The valence-band top is the perfect cell's highest level, moved by r²SCAN's step from its k-point to the true top, and the gap of 8.1 eV is DD-RSH-CAM's by our DFT code. DD-RSH-CAM's share of exact exchange falls from 100% at short range to 33% at long range, which is the inverse of the crystal's electronic permittivity, and is half way between at 0.3 Å.", "The study in r²SCAN has these doubts. The closed shell at a charge of 0 came out unstable beside a stable open one, from whose structure it wasn't started. So a lower form or spin of it may have been missed, and its energy and levels aren't settled. By this method a hole also traps itself in the perfect crystal, by 0.57 eV, so no more than the rest of its depth binds it to the defect. The hybrid ran only on its structures, so a level beside a charge of 0 isn't settled here either.", "As the Fermi level rises through the gap, the defect's charge seems to go from +2 to 0, then −1, then −2. (+2/0) isn't settled, and came out 2.71 eV above the valence-band top and 5.37 eV below the conduction-band bottom. It takes more than one electron at once (negative U), and there the charge +1 lies 0.21 eV higher. (0/−1) isn't settled, and came out 3.00 eV above the valence-band top and 5.08 eV below the conduction-band bottom. (−1/−2) lies 3.40 eV above the valence-band top and 4.68 eV below the conduction-band bottom.", "Counting from the valence-band top, the study from r²SCAN's energies, in HSE06's gap of 5.9 eV, has (+2/+1) at 1.01 eV; (+1/−1) unsettled at 1.11 eV; (−1/−2) at 2.34 eV. That puts (+2/+1) 4.90 eV and (−1/−2) 3.57 eV below HSE06's conduction-band bottom. That study's energy at a charge of −1 isn't plain r²SCAN's, whose self-interaction tends to spread a carrier. The trapped hole's energy is taken from its orbital, as calculated in the same structure without that carrier. Not all of that study's levels are settled.", "At a charge of −2, its 4 nearest O (at first 1.96 Å away) move about 0.25 Å outwards. At a charge of −1, with one unpaired electron and 87% of the atoms' spin on one O, its 4 nearest O (at first 1.96 Å away) move about 0.15 Å outwards. At a charge of 0, its 4 nearest O (at first 1.96 Å away) move by up to 0.2 Å outwards and 0.3 Å inwards, and two O have formed a bond of 1.50 Å. At a charge of +2, its 4 nearest O (at first 1.96 Å away) move about 0.25 Å inwards, and 4 atoms have between them formed 2 O–O bonds of 1.50 Å.", "At a charge of +1, DD-RSH-CAM leaves a force of 2.3 eV/Å, net of any in the perfect cell, on an atom of a localised state that misses being stable by 0.21 eV, so that state might gain up to some tenths of an eV by relaxing. With self-interaction taken out, the study in r²SCAN traps a hole 2.34 eV from the valence-band top, at a charge of −1. Methods can differ by half an eV or more on such a carrier, even on one structure."], "on_the_method": {"known_error": "This sort of defect wasn't checked systematically, but donors' levels deeper than 0.1 eV were 0.4 eV from measured ones on average, and anion vacancies' 0.2 eV."}}, "run_times": {"this_property": ["Our DFT code, r²SCAN DFPT permittivity and Born charges with their ground state (24 atoms, 30 k-points, further k-points of its own for the field's response): 23 s on 16 vCPUs (AMD EPYC).", "Our DFT code, RPA@r²SCAN dielectric matrix at one q-point with its ground state (24 atoms, 2 k-points, 1,491 empty bands, 150 eV screening cutoff): 40 s on 16 vCPUs (AMD EPYC).", "Our DFT code, DD-RSH-CAM single point (24 atoms, 18 k-points): 65 s on 16 vCPUs (AMD EPYC).", "Our DFT code, DD-RSH-CAM's screened stand-in single point with band energies (24 atoms, 18 k-points, bands at 1 k-point): 87 s on 16 vCPUs (AMD EPYC).", "Our DFT code, r²SCAN single point (24 atoms, 30 k-points): 13 s on 4 vCPUs (AMD EPYC).", "Our DFT code, HSE06 single point with band energies (24 atoms, 18 k-points, bands at 1 k-point): 77 s on 16 vCPUs (AMD EPYC).", "Our DFT code, r²SCAN single point with band energies (24 atoms, 63 k-points, bands at 4 k-points): 9 s on 16 vCPUs (AMD EPYC).", "Our DFT code, r²SCAN DFPT Γ-point phonons, permittivity and Born charges with their ground state (24 atoms, 30 k-points, further k-points of its own for the field's response): 55 s on 16 vCPUs (Intel Xeon).", "pydefect, finite-size charge corrections, 43 runs: 2 to 7 s each on 4 vCPUs (AMD EPYC), summing to 2.3 min.", "Its runs, timed or not, include those on the perfect crystal, and the semilocal search for the defect's structures."]}}